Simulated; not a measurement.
{"formula": "Cs2KMg2H7", "space_group": "I4/mmm", "property": "effective masses", "method": {"name": "r²SCAN without spin–orbit coupling or phonons, as the bare bands' conductivity masses, averaged over each edge's carriers at 300 K", "program": "The DFT code and BoltzTraP2 26.3.1", "known_error": "In our tests against HSE06 with spin–orbit coupling, r²SCAN's mean masses were 8% off for the electrons of 12 semiconductors and 13% off for the holes of nine, which were mostly too light."}, "notes": ["A carrier's mass is the harmonic mean over directions.", "The distance to the next band is the least at one k-point, among the states within 0.1 eV of the edge.", "Coordinates of k are in the reciprocal axes of the conventional cell.", "The remaining notes are on the crystal's structure and ground state.", "The gap in r²SCAN is typically 20 to 30% too narrow, by our tests."], "caution": "Some of these results are doubtful; see the notes after them.", "values": {"electron_mass_mₑ": 1.0, "electron_masses_by_direction_mₑ": {"in the ab plane": 0.72, "along c": 5.7}, "electron_density_of_states_mass_mₑ": 4.9, "effective_density_of_conduction_states_at_300_K_per_cm3": 2.7e+20, "conduction_bottom_at": "zone-boundary point k = (0.5, 0, 0.5)", "distance_to_the_next_conduction_band_eV": 0.11, "hole_mass_mₑ": 1.1, "hole_masses_by_direction_mₑ": {"in the ab plane": 0.82, "along c": 6.0}, "hole_density_of_states_mass_mₑ": 3.6, "effective_density_of_valence_states_at_300_K_per_cm3": 1.7e+20, "valence_top_at": "near k = (0.46, 0, 0)", "distance_to_the_next_valence_band_eV": 0.14}, "structure": {"cell": {"a": 4.169, "c": 22.845}, "sites": [["Cs", "4e", 0, 0, 0.1828], ["K", "2a", 0, 0, 0], ["Mg", "4e", 0, 0, 0.4147], ["H", "2b", 0, 0, 0.5], ["H", "4e", 0, 0, 0.3296], ["H", "8g", 0, 0.5, 0.0853]], "relaxed_in": "r²SCAN", "starting_structure": "a calculated one from the Alexandria database"}, "ground_state": {"method": "r²SCAN", "program": "dft", "energy_above_hull_meV_per_atom": 15, "magnetic_order": "none"}, "notes_on_the_results": {"notes": ["The valence band comes within 0.02 eV of its top at the zone-boundary point k = (0.5, 0, 0.5) too.", "HSE06 puts the conduction bottom at zone-boundary point k = (0.5, 0.5, 0.5), so the electrons' masses may differ from these."]}, "run_times": {"this_property": ["r²SCAN single point with band energies, 2 runs (12 atoms, 49 k-points): 3 s (bands at 1 k-point) and 7 s (bands at 35 k-points) on 4 vCPUs (Intel Xeon).", "r²SCAN single point with band energies, 5 runs (12 atoms, 49 k-points): from 4 s (bands at 199 k-points) to 8 s (bands at 320 k-points) on 16 vCPUs, summing to 27 s.", "BoltzTraP2, band interpolation and Boltzmann transport (12 atoms, 5 bands, 581 irreducible k-points): 13 s on 4 vCPUs (Intel Xeon).", "Together these used 8.7 vCPU-minutes."]}}